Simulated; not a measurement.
{"formula": "SrLa2Te4", "space_group": "I-42d", "property": "phonon spectrum", "method": {"name": "harmonic phonons by finite displacements in r²SCAN+rVV10", "program": "The DFT code for the forces and phonopy 4.13 for the interpolation, with our own scripts for the force constants and sums", "known_error": "In our tests of r²SCAN on insulators without moments, the highest optical frequency at Γ, without any longitudinal shift, was typically 1.3% from the measured one (91 crystals) and the entropy at 298 K 1.2% (62), with nine in ten within about 6 and 4%, but one soft polar mode was 30% too low."}, "notes": ["The force constants are from frozen waves at 4 distinct wavevectors, on a superlattice that is at least 16 Å across.", "The LO–TO splitting is from Born charges and ε∞ found by perturbation theory with r²SCAN.", "The optical frequencies at Γ are without the shift of the longitudinal modes.", "The sums over the modes are given whether or not the crystal survives to each temperature, and leave out anharmonicity and thermal expansion.", "An instability between the calculated wavevectors could be missed, as could a weak one to a uniform strain.", "The Debye temperature is that of a Debye spectrum with the same mean frequency, and can lie far from the usual one, which rests on the sound waves.", "The dispersion's lines are in the reciprocal axes of the conventional cell, and run from Γ up to the wave that doubles the primitive cell. A point with * is interpolated, which is least sure for the lowest branches, and can make a real mode imaginary. At ζ = 0 the longitudinal modes have their shift for that direction.", "Wavevectors q are in the reciprocal axes of the conventional cell.", "The values leave out spin–orbit coupling.", "The remaining notes are on the crystal's structure and ground state.", "The gap in r²SCAN+rVV10 is typically 20 to 30% too narrow, by our tests.", "With spin–orbit coupling a gap in r²SCAN+rVV10 is usually too narrow, so it needn't be nearer the real one than the gap without."], "values": {"has_imaginary_modes": false, "highest_frequency_cm-1": 166, "optical_frequencies_at_gamma_cm-1": [65, 65, 65, 67, 67, 67, 70, 74, 76, 76, 79, 83, 83, 83, 85, 85, 98, 100, 104, 104, 109, 109, 111, 115, 115, 115, 117, 118, 119, 124, 130, 130, 130, 130, 131, 133, 133, 136, 136], "highest_longitudinal_frequency_at_gamma_cm-1": 166, "frequencies_at_zone_boundary_cm-1": {"q = (1/2, 0, 1/2)": [40, 43, 51, 54, 64, 66, 67, 68, 70, 71, 76, 76, 78, 79, 81, 82, 86, 88, 92, 93, 96, 98, 99, 101, 103, 105, 113, 113, 115, 117, 122, 123, 123, 127, 131, 131, 132, 133, 140, 141, 151, 152], "q = (1/2, 1/2, 0)": [42, 42, 52, 52, 66, 66, 67, 67, 70, 70, 75, 75, 78, 78, 81, 81, 86, 86, 92, 92, 96, 96, 98, 98, 105, 105, 117, 117, 119, 119, 121, 121, 125, 125, 129, 129, 131, 131, 141, 141, 150, 150], "q = (0, 0, 1)": [47, 47, 51, 51, 56, 56, 58, 58, 62, 62, 64, 64, 93, 93, 94, 94, 95, 95, 99, 99, 103, 103, 108, 108, 110, 110, 112, 112, 113, 113, 114, 114, 118, 118, 130, 130, 131, 131, 139, 139, 140, 140]}, "dispersion_cm-1": {"(ζ, 0, 0)": {"ζ = 0": [0, 0, 0, 65, 65, 65, 67, 67, 67, 70, 74, 76, 76, 79, 83, 83, 85, 85, 86, 98, 100, 104, 107, 109, 110, 111, 115, 115, 117, 118, 119, 124, 128, 130, 130, 130, 131, 131, 133, 134, 136, 162], "ζ = 1/2*": [30, 31, 56, 58, 58, 63, 63, 68, 69, 70, 71, 71, 73, 79, 82, 85, 86, 90, 94, 95, 98, 98, 105, 109, 110, 114, 114, 114, 116, 119, 121, 121, 125, 125, 127, 127, 130, 131, 137, 140, 142, 155], "ζ = 1": [47, 47, 51, 51, 56, 56, 58, 58, 62, 62, 64, 64, 93, 93, 94, 94, 95, 95, 99, 99, 103, 103, 108, 108, 110, 110, 112, 112, 113, 113, 114, 114, 118, 118, 130, 130, 131, 131, 139, 139, 140, 140]}, "(ζ, ζ, 0)": {"ζ = 0": [0, 0, 0, 65, 65, 65, 67, 67, 67, 70, 74, 76, 76, 79, 83, 83, 85, 85, 86, 98, 100, 104, 107, 109, 110, 111, 115, 115, 117, 118, 119, 124, 128, 130, 130, 130, 131, 131, 133, 134, 136, 162], "ζ = 1/4*": [22, 28, 42, 57, 62, 65, 67, 69, 70, 71, 74, 75, 76, 77, 80, 82, 82, 88, 91, 96, 97, 102, 104, 105, 107, 108, 116, 117, 117, 119, 120, 122, 126, 127, 128, 128, 131, 131, 137, 139, 142, 159], "ζ = 1/2": [42, 42, 52, 52, 66, 66, 67, 67, 70, 70, 75, 75, 78, 78, 81, 81, 86, 86, 92, 92, 96, 96, 98, 98, 105, 105, 117, 117, 119, 119, 121, 121, 125, 125, 129, 129, 131, 131, 141, 141, 150, 150]}, "(0, 0, ζ)": {"ζ = 0": [0, 0, 0, 65, 65, 65, 67, 67, 67, 70, 74, 76, 76, 79, 83, 83, 84, 85, 85, 98, 104, 104, 105, 109, 109, 111, 115, 115, 117, 118, 119, 121, 124, 130, 130, 130, 131, 133, 133, 136, 136, 166], "ζ = 1/2*": [31, 31, 56, 57, 57, 64, 64, 68, 68, 71, 72, 73, 73, 77, 83, 83, 87, 90, 96, 99, 99, 101, 105, 106, 109, 110, 110, 113, 114, 114, 119, 122, 124, 127, 129, 129, 131, 131, 140, 140, 140, 157], "ζ = 1": [47, 47, 51, 51, 56, 56, 58, 58, 62, 62, 64, 64, 93, 93, 94, 94, 95, 95, 99, 99, 103, 103, 108, 108, 110, 110, 112, 112, 113, 113, 114, 114, 118, 118, 130, 130, 131, 131, 139, 139, 140, 140]}}, "density_of_states": {"bin_width_cm-1": 10, "percent_of_modes": [0, 0, 1, 1, 3, 5, 11, 10, 10, 11, 11, 9, 11, 9, 5, 2, 0]}, "mean_frequency_cm-1": 97, "mean_frequency_by_element_cm-1": {"Sr": 105, "La": 95, "Te": 96}, "debye_temperature_of_the_mean_frequency_K": 186, "widest_gap_cm-1": 0, "zero_point_energy_meV_per_atom": 18.1, "vibrational_free_energy_meV_per_atom": {"50 K": 17, "100 K": 9, "200 K": -20, "298 K": -62, "600 K": -234, "1000 K": -523}, "vibrational_entropy_J_per_K_mol_atoms": {"50 K": 7.8, "100 K": 20.1, "200 K": 35.9, "298 K": 45.5, "600 K": 62.8, "1000 K": 75.5}, "isochoric_heat_capacity_J_per_K_mol_atoms": {"50 K": 13.7, "100 K": 21.1, "200 K": 23.9, "298 K": 24.5, "600 K": 24.8, "1000 K": 24.9}, "isochoric_specific_heat_at_298_K_J_per_g_K": 0.195, "mean_on_site_force_constant_N_per_m": {"Sr": 62, "La": 82, "Te": 76}, "rms_displacement_along_one_axis_at_298_K_Å": {"Sr": 0.109, "La": 0.099, "Te": 0.099}, "rms_displacement_along_one_axis_at_0_K_Å": {"Sr": 0.046, "La": 0.039, "Te": 0.039}, "rms_displacement_by_axis_at_298_K_Å": {"Sr": {"c": 0.119, "perpendicular to c": 0.103}, "La": {"c": 0.094, "perpendicular to c": 0.101}, "Te": {"c": 0.099, "perpendicular to c": 0.098}}}, "structure": {"cell": {"a": 9.743, "c": 9.747}, "sites": [["Sr", "4a", 0, 0, 0], ["La", "8d", 0.3722, 0.25, 0.125], ["Te", "16e", 0.0759, 0.1741, 0.3049]], "relaxed_in": "r²SCAN+rVV10", "starting_structure": "a calculated one, made by putting other elements into a structure from the Materials Project or the Crystallography Open Database and relaxing it with the learned potential PET-OMat"}, "ground_state": {"method": "r²SCAN+rVV10", "program": "dft", "energy_above_hull_meV_per_atom": 0, "magnetic_order": "none"}, "notes_on_the_results": {"notes": ["The zone's boundary is listed only where a wave doubles the cell. The softest mode there has 57% of its kinetic energy on Te and 40% on La, and moves the atoms mostly perpendicular to c. La moves furthest.", "The spectrum has no gap wider than 6 cm⁻¹."]}, "run_times": {"this_property": ["r²SCAN+rVV10 single point (14 atoms, 4×4×4 k-mesh): 29 s on 4 vCPUs (AMD EPYC).", "r²SCAN+rVV10 single point, 50 runs: from 21 s (14 atoms, 4×4×4 k-mesh) to 56 s (28 atoms, 32 k-points) on 16 vCPUs (AMD EPYC), summing to 31 min.", "r²SCAN DFPT permittivity and Born charges with their ground state (14 atoms, 32 k-points, further k-points of its own for the field's response): 77 s on 4 vCPUs (Intel Xeon 6975P-C).", "phonopy, phonon spectrum and thermal properties from given force constants (14 atoms): 2 s on 4 vCPUs (AMD EPYC).", "phonopy, phonon density of states from given force constants (14 atoms): 2 s on 4 vCPUs (AMD EPYC).", "phonopy, phonon dispersion from given force constants (14 atoms): 1 s on 4 vCPUs (AMD EPYC).", "Together these used 8.4 vCPU-hours."]}}